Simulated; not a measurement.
{"formula": "CoPt4", "space_group": "I4/m", "property": "plasma frequency and Fermi velocity", "method": {"name": "r²SCAN", "program": "The DFT code and BoltzTraP2 26.3.1", "known_error": "In our tests on 28 metals, its plasma frequencies missed the measured ones by 13% in the median and were mostly too high, most of all in the magnets Fe and FeSn, at 1.7 and 2.6 times the measured."}, "notes": ["BoltzTraP2 interpolated the bands from 3162 irreducible k-points. The sums over the Fermi surface are at 300 K, without spin–orbit coupling. The plasma frequency is Drude's, unscreened. All electrons are taken to have one mean free path λ, which isn't calculated. Correlations that make electrons heavier are left out.", "These are the figures of the magnetic order that is given, and can change much with that order.", "The remaining notes are on the crystal's structure and ground state.", "r²SCAN puts the magnetic metals Cr, Fe and Co too low in energy beside many of their compounds, so one that has been made can seem unstable, most of all where that element is among its competing phases.", "r²SCAN can give a metal moments that are too large, or that the real one lacks, and can choose the wrong order."], "caution": "The crystal's structure or ground state is in some doubt; see the notes after the results.", "values": {"plasma_frequency_eV": 4.74, "rms_fermi_velocity_1e5_m_per_s": 3.83, "resistivity_times_mean_free_path_1e-16_ohm_m2": 9.56, "lowest_plasma_frequency_eV": 4.73, "highest_plasma_frequency_eV": 4.78, "resistivity_times_mean_free_path_along_best_axis_1e-16_ohm_m2": 8.74, "resistivity_times_mean_free_path_along_worst_axis_1e-16_ohm_m2": 10.0, "spin_polarisation_of_current_percent": -4}, "structure": {"cell": {"a": 6.136, "c": 3.897}, "sites": [["Co", "2a", 0, 0, 0], ["Pt", "8h", 0.2023, 0.3966, 0]], "relaxed_in": "r²SCAN", "starting_structure": "a calculated one from the Alexandria database"}, "ground_state": {"method": "r²SCAN", "program": "dft", "energy_above_hull_meV_per_atom": 38, "magnetic_order": "ferromagnetic"}, "notes_on_the_results": {"notes": ["The plasma frequency is 4.73 eV in the ab plane and 4.78 along c, with a root mean square of 4.74.", "The resistivity times λ is 10.0 × 10⁻¹⁶ Ω m² in the ab plane and 8.74 along c, with a harmonic mean of 9.56.", "The mean plasma frequency is 3.29 eV for the majority spin and 3.41 eV for the minority spin, which add in squares. In these sums the two spins have 0.18 and 0.68 states per eV and atom, with root-mean-square velocities of 5.78 and 3.10 × 10⁵ m/s. With one relaxation time, the current's spin polarisation is 4%, in favour of the minority spin.", "The remaining notes are on the crystal's structure and ground state.", "Another structure of this formula, one from Alexandria in space group I4/mmm, lies 5 meV per atom below the crystal."]}, "run_times": {"this_property": ["r²SCAN single point with band energies, 12 runs (5 atoms, 1,215 k-points, spin-polarised): from 15 s (bands at 578 k-points) to 27 s (bands at 632 k-points) on 16 vCPUs (AMD EPYC), summing to 4.1 min.", "BoltzTraP2, band interpolation and Boltzmann transport, 4 runs (5 atoms): from 22 s (14 bands, 168 irreducible k-points) to 74 s (14 bands, 3,162 irreducible k-points) on 4 vCPUs (AMD EPYC), summing to 2.5 min.", "Together these used 76 vCPU-minutes."]}}